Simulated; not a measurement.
{"formula": "SrCuBi", "space_group": "P6_3/mmc", "property": "relaxed structure and formation energy", "method": {"name": "r²SCAN+rVV10", "program": "dft", "known_error": "On compounds with a large volume per atom in our tests, it missed measured formation enthalpies by 0.06 eV per atom and volumes by 1.7% on average."}, "notes": ["A learned potential took the relaxation's first steps, and DFT finished it. No distortion of lower symmetry was looked for, except any that an order of spins or orbitals brings, so the crystal may be unstable against one.", "The hull is built from a list of measured and predicted phases of these elements, in the same method. Most of those were relaxed by a learned potential and then loosely by DFT, which in a few left the potential's cell as it was.", "In our tests the cohesive energies of 22 transition metals missed by 0.4 eV per atom on average, and a compound carries its elements' errors in proportion.", "Without spin–orbit coupling, which lowers free atoms of Tl, Pb, Bi and Po, the cohesive energy is too high."], "caution": "Some of these results are doubtful; see the notes after them.", "structure": {"cell": {"a": 4.61, "c": 8.851}, "sites": [["Sr", "2a", 0, 0, 0], ["Cu", "2c", "1/3", "2/3", 0.25], ["Bi", "2d", "1/3", "2/3", 0.75]], "relaxed_in": "r²SCAN+rVV10", "before_relaxation": {"source": "a calculated one from the Materials Project", "space_group": "P6_3/mmc", "cell": {"a": 4.682, "c": 8.925}, "sites": [["Sr", "2a", 0, 0, 0], ["Cu", "2c", "1/3", "2/3", 0.25], ["Bi", "2d", "1/3", "2/3", 0.75]]}}, "values": {"formation_energy_eV_per_atom": -0.64, "energy_above_hull_meV_per_atom": 40, "cohesive_energy_eV_per_atom": 3.51, "band_gap_eV": 0.0, "states_at_fermi_level_per_eV_per_atom": 0.012, "unenhanced_sommerfeld_coefficient_mJ_per_K2_per_mol_of_atoms": 0.03, "density_g_per_cm3": 7.34, "volume_Å3_per_atom": 27.15, "magnetic_order": "none", "formation_energy_with_spin_orbit_eV_per_atom": -0.615, "band_gap_with_spin_orbit_eV": 0.0, "states_at_fermi_level_with_spin_orbit_per_eV_per_atom": null, "dimensions_of_bonding": 3, "is_polar": false, "nearest_neighbours_Å": {"Cu–Bi": 2.66, "Sr–Bi": 3.46}, "neighbours": {"Sr": "6 Bi at 3.46 Å and 6 Cu at 3.46 Å", "Cu": "3 Bi at 2.66 Å and 6 Sr at 3.46 Å", "Bi": "3 Cu at 2.66 Å and 6 Sr at 3.46 Å"}, "lowest_mixture_of_other_formulas": [{"formula": "Sr11Bi10", "space_group": "I4/mmm", "share_of_atoms": 0.538, "formation_energy_eV_per_atom": -1.06, "structure_is_from": "the Materials Project"}, {"formula": "Cu", "share_of_atoms": 0.333}, {"formula": "Sr2Bi3", "space_group": "Pnna", "share_of_atoms": 0.128, "formation_energy_eV_per_atom": -0.855, "structure_is_from": "the Materials Project"}], "energy_above_that_mixture_meV_per_atom": 40}, "notes_on_the_results": {"notes": ["The values with spin–orbit coupling rest on a further run, with no atom moved. All the others leave it out. In our tests on four compounds of Pb, formation energies lay 0.12 eV per atom below measured enthalpies on average without the coupling, and 0.03 below with it. The states vary steeply with energy near the Fermi level, so their average can be far from the density at that level itself.", "The states at the Fermi level are averaged over about 0.1 eV. The mesh of k-points doesn't resolve so few, so they and the Sommerfeld coefficient are only rough.", "The formation energy is relative to fcc Sr (ferromagnetic in r²SCAN+rVV10, unlike the real metal; the moments lower it by about 8 meV per atom), fcc Cu and rhombohedral Bi.", "Learned potentials relaxed some other structures of this formula and put them higher, and DFT didn't calculate them. The nearest is in space group F-43m, and is estimated to lie about 120 meV per atom higher.", "The relaxed crystal is itself among the listed phases, one from the Materials Project, and the Materials Project or the COD lists a sample in its space group.", "No lower state came from starting with parallel spins.", "Any gap is under 0.05 eV, as the valence and conduction bands touch or nearly do.", "With spin–orbit coupling it has no gap, as the valence and conduction bands overlap by at least 0.15 eV. Without it there is none, as they touch.", "Its bands, in r²SCAN+rVV10, touch or overlap only slightly, and that functional can close a real gap."]}, "run_times": {"relaxation_and_ground_state": ["r²SCAN+rVV10 single point, 5 runs (6 atoms): from 7 s (256 k-points, light settings) to 29 s (256 k-points, spin-polarised, light settings) on 4 vCPUs, summing to 91 s.", "r²SCAN+rVV10 relaxation (6 atoms, 320 k-points, 4 steps): 31 s on 4 vCPUs (AMD EPYC).", "r²SCAN+rVV10 single point with band energies, 2 runs (6 atoms, 405 k-points): 7 s (bands at 128 k-points) and 11 s (bands at 372 k-points) on 16 vCPUs.", "r²SCAN+rVV10 single point with band energies (6 atoms, 405 k-points, bands at 3 k-points): 14 s on 4 vCPUs (Intel Xeon).", "r²SCAN+rVV10 single point with density of states (6 atoms, 196 k-points, 1,568-point k-mesh for the density of states): 18 s on 4 vCPUs (Intel Xeon).", "r²SCAN+rVV10+SOC single point with density of states (6 atoms, 196 k-points, 1,568-point k-mesh for the density of states): 32 s on 16 vCPUs (AMD EPYC).", "r²SCAN+rVV10+SOC single point with band energies (6 atoms, 196 k-points, bands at 9 k-points): 14 s on 16 vCPUs (AMD EPYC).", "Together these used 27 vCPU-minutes."]}}